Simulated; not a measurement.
{"formula": "VOBrCl", "space_group": "C2", "property": "orbital make-up of the electronic states", "method": {"name": "r²SCAN+U+rVV10 (U = 1 eV on V), with Löwdin's projections of the states", "program": "our DFT code", "known_error": "In our tests on eleven compounds of Cr to Ni, VASP's U, which acts on other orbitals than our DFT code's, gave the d states 1 to 9 points more of the valence edge, in one made the lowest empty state another band's, and moved the d states' centre up by up to 0.4 eV and the anion's p down by up to 0.6 in the five where those were compared, while another choice of orbitals often changes a share by 10 to 60% of itself."}, "notes": ["Our DFT code projects the states on free atoms' orbitals, made orthogonal by Löwdin's method, and our own script averages over energy, so counts and shares are approximate.", "A shell's centre is the mean energy of the middle 80% of its filled states, over all its element's atoms, and its marks are the means around their 10% and 90% points. Its count includes its share of the bonds, so a formally empty shell has one too.", "What a shell has below the lowest energy that is counted, as in the 2s bands of N, O and F, is left out, so its count can be short.", "Energies are from the valence-band top, and states are counted down to −12 eV. A shell may have gaps between its marks, so its centre is a mean and needn't be a level. Weight in a distant band can pull a mark far out, and the centre too.", "The U lowers the filled states of the shell that it acts on and raises the empty ones, so these figures depend on its size.", "The shares of the highest filled and the lowest empty state are means over any states that are degenerate with them. Those within 0.3 eV can differ, since a flatter band nearby can outweigh that state.", "The rest of the states lies in shells that aren't named, such as most elements' outer s, or in no orbital, as between the atoms. Most metals' empty p shells aren't projected on, so their neighbours' counts and shares take in part of that weight.", "These states are calculated without spin–orbit coupling, which would split Br 4p.", "The remaining notes are on the crystal's structure and ground state.", "In our tests on five chlorides and bromides, the gap in r²SCAN with a U was up to 1.5 eV too narrow.", "r²SCAN+U+rVV10 can choose the wrong magnetic order, or give one to a crystal that really has none.", "A U can give moments to a compound with one d electron that really has none, as it does the metal SrVO₃, and VO₂, whose ions really pair."], "caution": "The crystal's structure or ground state is in some doubt; see the notes after the results.", "structure": {"cell": {"a": 12.783, "b": 3.719, "c": 7.018, "beta": 106.34}, "sites": [["V", "4c", 0.0007, 0, 0.2415], ["O", "4c", 0.0012, 0.4376, 0.243], ["Br", "4c", 0.1423, 0.9263, 0.5745], ["Cl", "4c", 0.1356, 0.9275, 0.0679]], "relaxed_in": "r²SCAN+U+rVV10 (U = 1 eV on V)", "starting_structure": "a calculated one, made by putting other elements into a structure from the Materials Project or the Crystallography Open Database and relaxing it with the learned potential PET-OMat"}, "values": {"filled_shells": {"V 3d": {"electrons_per_atom": 3.2, "centre_eV": -2.38, "lower_mark_eV": -4.6, "upper_mark_eV": -0.1}, "O 2p": {"electrons_per_atom": 4.6, "centre_eV": -3.39, "lower_mark_eV": -5.0, "upper_mark_eV": -1.4}, "Br 4p": {"electrons_per_atom": 5.3, "centre_eV": -1.66, "lower_mark_eV": -3.6, "upper_mark_eV": -0.3}, "Cl 3p": {"electrons_per_atom": 5.4, "centre_eV": -2.38, "lower_mark_eV": -4.0, "upper_mark_eV": -0.9}}, "shares_within_0.3_eV_of_the_valence_band_top_percent": {"V 3d": 49, "Br 4p": 37, "Cl 3p": 10, "O 2p": 3, "the rest": 1}, "shares_within_0.3_eV_of_the_conduction_band_bottom_percent": {"V 3d": 71, "O 2p": 16, "Br 4p": 7, "Cl 3p": 5, "the rest": 1}, "shares_of_the_highest_filled_state_percent": {"Br 4p": 74, "V 3d": 14, "Cl 3p": 9, "O 2p": 3, "the rest": 1}, "shares_of_the_lowest_empty_state_percent": {"V 3d": 75, "O 2p": 15, "Cl 3p": 5, "Br 4p": 2, "the rest": 2}}, "ground_state": {"method": "r²SCAN+U+rVV10", "program": "our DFT code", "energy_above_hull_meV_per_atom": 1, "magnetic_order": "antiferromagnetic"}, "notes_on_the_results": {"notes": ["The remaining notes are on the crystal's structure and ground state.", "The electrons with a U may settle in several states, and this is the lowest that a search found in this cell."]}, "run_times": {"this_property": ["Our DFT code, r²SCAN+U+rVV10 single point with density of states (16 atoms, 7×7×7 k-mesh, 16×16×16 k-mesh for the density of states, spin-polarised): 7.2 min on 16 vCPUs (Intel Xeon)."]}}